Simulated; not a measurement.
{"formula": "Y5Zr", "space_group": "Amm2", "property": "Bader charges", "method": {"name": "r²SCAN, with Bader's analysis of the density", "program": "our DFT code", "known_error": "In our tests on over 100 crystals, our DFT code's and VASP's mean charges of an element differed by 0.01 e in the median, and by about 0.3 e at most, in perchlorates, where our DFT code's match a calculation with all the electrons."}, "notes": ["Sites are numbered by element in the order of the structure's list, and are given only where an element's atoms differ by 0.05 e or more.", "A Bader charge is not an oxidation state: in a salt it's usually smaller, and in an alloy it also counts how the atoms share the space.", "Our own script averages the atoms' charges, and gives any maximum of the density on a bond between two like atoms of a non-metal or metalloid to those atoms.", "Electrons between the atoms, as in an electride, count as an atom's unless the density has a maximum there."], "caution": "The crystal's structure or ground state is in some doubt; see the notes after the results.", "values": {"mean_charges_e": {"Y": 0.43, "Zr": -1.85}, "charges_of_unlike_sites_e": {"Y1": 0.85, "Y2": -0.02, "Y3": 0.36, "Y4": 0.65, "Y5": 0.3}, "mean_basin_volumes_Å3": {"Y": 28.0, "Zr": 45.6}, "electrons_outside_the_atoms_per_formula_unit": 0.29}, "structure": {"cell": {"a": 5.675, "b": 3.572, "c": 18.592}, "sites": [["Y", "2a", 0, 0, 0], ["Y", "2a", 0, 0, 0.3286], ["Y", "2a", 0, 0, 0.6592], ["Y", "2b", 0.5, 0, 0.213], ["Y", "2b", 0.5, 0, 0.8914], ["Zr", "2b", 0.5, 0, 0.5518]], "relaxed_in": "r²SCAN", "starting_structure": "a calculated one from the Alexandria database"}, "ground_state": {"method": "r²SCAN", "program": "our DFT code", "energy_above_hull_meV_per_atom": 85, "magnetic_order": "ferromagnetic", "kind_of_order_is_decided_in_this_method": false}, "notes_on_the_results": {"notes": ["The density has maxima away from the nuclei, whose 0.29 electrons per formula unit belong to no atom.", "The remaining notes are on the crystal's structure and ground state.", "Another structure of this formula, one from Alexandria in space group Cm, lies 12 meV per atom below the crystal.", "The magnetic order is undecided, since the lowest states are too close to rank with confidence. DFT often gives a metal weak moments that the real one lacks, so this one's may not be real."]}, "run_times": {"this_property": ["Our DFT code, r²SCAN single point with Bader charges, 2 runs (6 atoms, 480 k-points, spin-polarised): 65 s to 4.5 min each on 16 vCPUs (Intel Xeon)."]}}